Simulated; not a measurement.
{"property": "energy of a planar fault in a random alloy", "host": "InP", "host_structure": "zinc-blende", "alloy": "InP(1−x)As(x) at x = 0.25", "fault": "intrinsic stacking fault on (1 1 1)", "series": ["The intrinsic stacking fault on (1 1 1) in zinc-blende InP(1−x)As(x)"], "definition": "The energy is the excess over the same cell before it slips, for each unit of area. It's the mean over six planes, each slipped in turn in its three directions, with no atoms changing places, and so with no segregation. The alloy is taken as random, in the host's structure, and needn't be stable so.", "method": "r²SCAN, with plane waves and PAW, in a leaning periodic cell of 144 atoms with no vacuum, and one fault in its 21 Å. The cell is a special quasirandom one of our own making, with as many guests in each plane, annealed so that their pairs, and the changes in those on slipping, are near a random alloy's. Its volume and atoms were relaxed. After each slip the atoms and the cell's height relaxed again. The plane waves faded out smoothly about a cutoff of 390 eV, with Gaussian smearing of 0.02 eV, and energies are taken to zero width. It was relaxed on 2×2×1 k-points, and its energy is on 3×3×1. The DFT code's search for lower electronic states ran on each final structure, and included magnetic ones. HSE06 and PBEsol repeated every slip as single points on r²SCAN's structures, at 300 and 300 eV. The structures were scaled by 0.995 for PBEsol, which brings the pure host to that functional's own volume. HSE06 took the coarser mesh, and its energies add r²SCAN's change from that to the finer one. There is no spin–orbit coupling, and no vibration or temperature. r²SCAN took 3 such cells, from different seeds, and the energy is their mean. The other methods took the first alone, and add r²SCAN's change from that to the mean. The details below are the first's.", "known_errors": "The changes from the pure host missed their check against six measured alloys, of Cu, Ag, Ni and Ge. All fell, as measured, but five fell too far, and the median error was 91% (19 mJ/m²). In Cu that can take the energy below zero, where the measured ones stay positive. The one semiconductor was GeSi, whose measured change is within its own error. Real alloys needn't be random. Denser k-meshes moved three metallic alloys' energies by about 2 mJ/m² or less, which is up to a third of a small one. Six pure metals in this short cell were within 3 mJ/m² of their own records, which is 16% for Ag. Dilute cells from different seeds can be alike, and then understate the error.", "fault_energy_mJ_per_m2": {"r2SCAN": 21.3, "HSE06": 18.5, "PBEsol": 21.1}, "agreement": "The methods agree on the sign. They span 2.8, or 14% of their mean size.", "by_cell_r2SCAN_mJ_per_m2": [21.3, 21.4, 21.3], "by_slip_mJ_per_m2": {"r2SCAN": [21.2, 21.5, 21.4, 21.0, 21.1, 21.7, 20.6, 21.7, 20.8, 21.8, 21.8, 20.9, 21.7, 21.2, 21.1, 22.0, 19.9, 21.6], "HSE06": [18.4, 18.7, 18.7, 18.3, 18.3, 18.9, 17.8, 19.0, 18.0, 19.1, 19.0, 18.1, 19.0, 18.5, 18.3, 19.3, 17.1, 18.8], "PBEsol": [21.0, 21.2, 21.2, 20.8, 20.8, 21.4, 20.4, 21.5, 20.6, 21.6, 21.6, 20.6, 21.5, 21.0, 20.9, 21.9, 19.6, 21.3]}, "standard_deviation_of_single_slips_r2SCAN_mJ_per_m2": 0.5, "at_the_fault_r2SCAN": {"on_the_coarser_mesh_mJ_per_m2": 21.3, "expansion_along_the_normal_ang": 0.018, "bonds_across_a_plane": {"As–In": {"count": 9.0, "mean_ang": 2.63}, "In–P": {"count": 27.0, "mean_ang": 2.564}}}, "before_the_slip_r2SCAN": {"a_ang": 5.957, "a_over_the_host's": 1.0084, "bonds_in_the_cell": {"As–In": {"count": 72.0, "mean_ang": 2.628}, "In–P": {"count": 216.0, "mean_ang": 2.564}}, "mean_bader_charges_e": {"In": 0.94, "P": -0.97, "As": -0.86}, "cell_ang": [[12.636, -7.295, 0.0], [0.0, 14.591, 0.0], [0.0, 0.0, 20.634]], "atoms_ang": ["In 2.095 1.133 0.453", "In 4.280 4.836 0.446", "In 6.311 1.196 0.420", "In 8.435 4.870 0.433", "In 10.508 1.229 0.431", "In -0.012 12.146 0.429", "In 2.055 8.556 0.383", "In 4.203 -2.453 0.380", "In 6.385 8.557 0.402", "In 8.378 -2.391 0.451", "In 10.551 -6.125 0.457", "In -0.010 4.920 0.471", "P 2.090 1.206 3.015", "P 4.238 4.828 3.006", "P 6.320 1.211 2.979", "P 8.438 4.863 3.000", "P 10.514 1.217 2.997", "P -0.028 12.178 3.002", "As 2.070 8.506 3.005", "As 4.209 -2.409 3.014", "As 6.359 8.500 3.029", "P 8.438 -2.413 3.018", "P 10.554 -6.081 3.019", "P -0.020 4.858 3.029", "In 4.212 2.401 3.817", "In 6.332 6.013 3.897", "In 8.411 2.431 3.801", "In 10.519 6.093 3.872", "In -0.064 9.768 3.874", "In 2.048 -1.195 3.900", "In 4.211 9.719 3.917", "In 6.366 -1.181 3.893", "In 8.495 -4.830 3.890", "In 10.529 -1.199 3.870", "In 0.005 2.433 3.866", "In 2.117 6.010 3.829", "As 4.210 2.410 6.449", "P 6.344 6.094 6.464", "As 8.424 2.422 6.432", "P 10.539 6.107 6.438", "P 0.007 9.761 6.430", "P 2.089 -1.220 6.463", "P 4.218 9.734 6.471", "P 6.326 -1.228 6.455", "P 8.445 -4.865 6.449", "P 10.507 -1.233 6.436", "P -0.027 2.421 6.439", "As 2.109 6.082 6.454", "In -0.002 0.009 7.309", "In 2.050 3.608 7.338", "In 4.213 -0.066 7.332", "In 6.319 3.696 7.359", "In 8.423 -0.051 7.342", "In 10.565 3.687 7.266", "In -0.064 7.337 7.249", "In 2.114 10.948 7.297", "In 4.265 7.321 7.326", "In 6.336 -3.655 7.254", "In 8.441 7.304 7.310", "In 10.528 -3.652 7.310", "P 0.000 0.021 9.876", "P 2.110 3.615 9.894", "P 4.209 0.006 9.898", "P 6.305 3.649 9.916", "P 8.415 -0.011 9.906", "As 10.523 3.662 9.890", "As -0.005 7.292 9.875", "P 2.126 10.974 9.861", "P 4.236 7.285 9.886", "As 6.327 -3.642 9.887", "P 8.424 7.296 9.884", "P 10.523 -3.675 9.876", "In 2.104 1.202 10.745", "In 4.193 4.859 10.724", "In 6.317 1.211 10.741", "In 8.380 4.893 10.766", "In 10.487 1.198 10.799", "In 0.045 12.192 10.722", "In 2.157 8.553 10.693", "In 4.188 -2.397 10.773", "In 6.327 8.476 10.765", "In 8.474 -2.418 10.782", "In 10.524 -6.095 10.747", "In -0.002 4.795 10.703", "P 2.117 1.202 13.313", "P 4.234 4.849 13.284", "P 6.330 1.213 13.308", "P 8.410 4.863 13.328", "P 10.482 1.218 13.361", "As 0.004 12.179 13.349", "As 2.126 8.535 13.320", "P 4.235 -2.407 13.339", "P 6.333 8.515 13.327", "P 8.416 -2.433 13.345", "P 10.511 -6.087 13.318", "As -0.031 4.830 13.327", "In 4.223 2.425 14.114", "In 6.316 6.081 14.134", "In 8.396 2.448 14.203", "In 10.472 6.105 14.206", "In -0.055 9.700 14.225", "In 2.164 -1.193 14.226", "In 4.272 9.772 14.205", "In 6.328 -1.200 14.184", "In 8.428 -4.863 14.177", "In 10.476 -1.192 14.219", "In -0.001 2.349 14.197", "In 2.147 6.043 14.138", "As 4.222 2.402 16.746", "As 6.356 6.090 16.759", "P 8.441 2.421 16.774", "P 10.542 6.079 16.774", "P -0.026 9.738 16.787", "P 2.106 -1.222 16.784", "P 4.225 9.777 16.767", "P 6.327 -1.221 16.757", "P 8.429 -4.855 16.745", "P 10.496 -1.207 16.776", "P -0.026 2.390 16.758", "As 2.073 6.093 16.759", "In 0.003 -0.019 17.636", "In 2.057 3.610 17.612", "In 4.217 -0.066 17.646", "In 6.363 3.622 17.666", "In 8.406 -0.001 17.635", "In 10.520 3.659 17.637", "In -0.075 7.325 17.643", "In 2.091 10.942 17.602", "In 4.217 7.355 17.593", "In 6.343 -3.636 17.615", "In 8.494 7.337 17.645", "In 10.526 -3.643 17.567", "P -0.004 -0.035 20.204", "As 2.106 3.623 20.237", "P 4.215 -0.021 20.206", "P 6.359 3.624 20.225", "P 8.415 0.014 20.203", "P 10.523 3.650 20.209", "P -0.037 7.321 20.205", "P 2.084 10.966 20.169", "As 4.226 7.316 20.209", "P 6.324 -3.623 20.181", "P 8.455 7.291 20.208", "As 10.513 -3.648 20.201"]}, "run_times": ["r²SCAN relaxation of the perfect crystal, in the DFT code (2 atoms): 7 s on 8 vCPUs (AMD EPYC).", "r²SCAN relaxation and single point of the perfect alloy, in the DFT code, 3 runs (144 atoms): 724 to 772 s each on 16 vCPUs (AMD EPYC, Intel Xeon).", "r²SCAN relaxation and single point of the alloy, slipped on one plane, in the DFT code, 54 runs (144 atoms): 355 to 1,454 s each on 16 vCPUs (AMD EPYC, Intel Xeon).", "HSE06 single points on r²SCAN's structures, in the DFT code (144 atoms): 10,450 s on 32 vCPUs (AMD EPYC 9755).", "PBEsol search for the perfect crystal's volume, in the DFT code (2 atoms): 4 s on 8 vCPUs (AMD EPYC).", "PBEsol single points on r²SCAN's structures, in the DFT code, 19 runs (144 atoms): 129 to 595 s each on 16 vCPUs (AMD EPYC, Intel Xeon, Intel Xeon 6975P-C, Intel Xeon Platinum 8488C)."]}